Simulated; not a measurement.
{"formula": "Bi2SeS2", "space_group": "R-3m", "property": "refractive index and optical absorption", "method": {"name": "r²SCAN with spin–orbit coupling, by independent particles, with the shift that would give HSE06's gap without the coupling, and without excitons, local fields or phonons", "program": "dft", "known_error": "In our tests it missed 15 measured gaps of compounds of Tl, Pb or Bi by 0.4 eV on average, mostly too low, and eight refractive indices were 4% too high."}, "notes": ["Each transition is smeared by 0.1 eV, which limits how well an onset is placed.", "Local fields would lower the index and the absorption most for light polarised perpendicular to its layers. In our tests on four layered semiconductors, that index less the one within the layers was 0.2 to 0.6 too high, so a large birefringence may be half the real one, and a small one many times too small or of the wrong sign.", "The remaining notes are on the crystal's structure and ground state.", "The ground state's two gaps alone don't show whether spin–orbit coupling has inverted the bands.", "Without spin–orbit coupling, the gap in r²SCAN+rVV10 of a compound of Pb, Bi or Po can be far wider than the real one, as it is in PbTe and Bi₂Te₃.", "With spin–orbit coupling a gap in r²SCAN+rVV10 is usually too narrow, unless the bands are inverted, so it needn't be nearer the real one than the gap without."], "structure": {"cell": {"a": 4.065, "c": 28.453}, "sites": [["Bi", "6c", 0, 0, 0.4027], ["Se", "3a", 0, 0, 0], ["S", "6c", 0, 0, 0.2147]], "relaxed_in": "r²SCAN+rVV10", "starting_structure": "a calculated one from the Alexandria database"}, "values": {"refractive_index_at_long_wavelengths": 4.08, "electronic_permittivity": 16.7, "refractive_index_at_589_nm": 4.95, "refractive_index_at_589_nm_by_polarisation": {"across c": 5.11, "along c": 4.63}, "birefringence_at_long_wavelengths": 0.342, "birefringence_at_589_nm": 0.483, "abbe_number": null, "onset_of_direct_absorption_at_1_per_μm_eV": 0.81, "onset_above_band_gap_eV": 0.16, "onset_of_direct_absorption_at_10_per_μm_eV": 1.56, "direct_absorption_at_589_nm_per_μm": 35, "efficiency_of_an_ideal_solar_cell_0.5_μm_thick_by_direct_absorption_percent": 19.4}, "ground_state": {"method": "r²SCAN+rVV10", "program": "dft", "energy_above_hull_meV_per_atom": 42, "magnetic_order": "none"}, "notes_on_the_results": {"notes": ["Every transition is moved up by 0.26 eV, which without the coupling would make the least direct gap 1.35 eV, as in HSE06. The coupling narrows r²SCAN's least direct gap by 0.69 eV, to 0.40 eV, which the shift makes 0.66 eV. It narrows r²SCAN's band gap by 0.69 eV, and the same change turns the 1.35 eV in HSE06 into 0.66 eV.", "Some polarisation reaches 1 per μm at 0.77 eV, and at 1.03 eV all of them do, a spread of 0.27 eV. By axis, it is first reached at 0.77 eV across c and 1.03 eV along c.", "Up to 8 eV, the mean ε₂, smoothed, has a peak of 24 at 2.7 eV.", "Light of 589 nm lies above the direct gap, so the index there is the real part of a complex one, which we haven't tested and which can change fast with the wavelength. The mean index doesn't rise from 656 nm to 486, where it is 5.04 and 4.57, so it has no Abbe number.", "Sunlight (AM1.5G) offers 61.1 mA/cm² above the band gap of 0.66 eV, of which a film 500 nm thick on a mirror, with no reflection at its front, absorbs 55.2. With only the radiative loss of a perfect absorber with that gap, a film's efficiency would be 19.4%.", "Without the coupling, by the same functional and shift, absorption would reach 1 per μm at 1.81 eV, which is 0.46 eV above its band gap of 1.35 eV; at 589 nm the absorption would be 7.2 per μm and the index 4.86; a film's efficiency would be 22.3%."]}, "run_times": {"this_property": ["r²SCAN single point, 2 runs (5 atoms): 3 s (100 k-points) and 6 s (392 k-points) on 4 vCPUs (AMD EPYC).", "r²SCAN single point with band energies, 2 runs (5 atoms, 100 k-points): 4 s (bands at 15 k-points) and 6 s (bands at 59 k-points) on 4 vCPUs (AMD EPYC).", "HSE06 single point with band energies (5 atoms, 121 k-points, bands at 5 k-points): 58 s on 16 vCPUs (AMD EPYC).", "r²SCAN+SOC single point with band energies (5 atoms, 100 k-points, with a search for the band edges over many further k-points): 19 s on 16 vCPUs (AMD EPYC).", "r²SCAN+SOC ground state and band symmetries (5 atoms, 6×6×6 k-mesh): 15 s on 16 vCPUs (AMD EPYC).", "r²SCAN+SOC single point with independent-particle optics (5 atoms, 392 k-points, 25,088-point k-mesh for the optics, 50 empty bands): 9.3 min on 32 vCPUs (AMD EPYC).", "r²SCAN single point with independent-particle optics (5 atoms, 392 k-points, 25,088-point k-mesh for the optics, 25 empty bands): 1.9 min on 16 vCPUs (AMD EPYC).", "r²SCAN single point with independent-particle optics (5 atoms, 121 k-points, 25 empty bands): 25 s on 4 vCPUs (AMD EPYC).", "Together these used 6.0 vCPU-hours."]}}